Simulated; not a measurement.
{"formula": "Rh2ZrAl", "space_group": "Fm-3m", "property": "optical response and colour of a metal", "method": {"name": "r²SCAN", "program": "dft", "known_error": "In our tests on 21 metals, its reflectance near 633 nm missed the measured one by 4 percentage points in the median, but by 19 to 28 in copper, TiN and AuAl₂, and in an earlier test by 38 in VN."}, "notes": ["The spectrum is that of independent particles, without local fields or spin–orbit coupling. The free electrons' damping isn't calculated, but taken as 0.1 eV. The transitions between bands are smeared by 0.1 eV, and their lifetimes, which would smooth peaks and dips, are left out.", "A reflectance is a flat surface's at normal incidence, and the colour is that of its mirror reflection in daylight. They and ε are means over polarisations. The film is free-standing and has that mean ε, and the sunlight is AM1.5G. The sphere is far smaller than the wavelength, and a value for a range is a mean over photon energy. The dip is the lowest clear local minimum from 390 to 750 nm, and its place is only rough.", "The lowest plasmon is taken as the first energy at which ε₁ rises through zero with an ε₂ under 2, or under 5 if that zero is sharp. The strongest peak of energy loss can lie far higher. Over 8 eV ε₁ often grazes zero, so the plasmon can be many eV wide, and another zero could have counted. Its energy hasn't been tested against measurement."], "caution": "The crystal's structure or ground state is in some doubt; see the notes after the results.", "values": {"unscreened_plasma_energy_of_free_electrons_eV": 4.32, "lowest_plasmon_eV": 15.69, "interband_onset_eV": null, "reflectance_percent": {"450 nm": 43, "550 nm": 32, "633 nm": 46, "650 nm": 47}, "permittivity_at_633_nm": {"ε1": 2.8, "ε2": 15}, "dip_in_reflectance": {"wavelength_nm": 530, "reflectance_percent": 31}, "interband_ε2": {"0.5 eV": 8.6, "0.75 eV": 14, "1 eV": 24, "1.25 eV": 23, "1.5 eV": 15, "2 eV": 13, "3 eV": 18, "5 eV": 14}, "colour_CIELAB": {"L*": 66, "a*": 14, "b*": -8, "C*": 16}, "sunlight_absorbed_by_an_opaque_piece_percent": 53, "daylight_through_a_10_nm_film_percent": 42, "absorption_of_a_small_sphere_in_water_um2_per_um3": {"400 to 700 nm": 10, "700 to 1350 nm": 6.4}, "mean_interband_ε2_from_800_to_2500_nm": 18}, "structure": {"cell": {"a": 6.296}, "sites": [["Rh", "8c", 0.25, 0.25, 0.25], ["Zr", "4a", 0, 0, 0], ["Al", "4b", 0.5, 0.5, 0.5]], "relaxed_in": "r²SCAN", "starting_structure": "a calculated one from the Materials Project"}, "ground_state": {"method": "r²SCAN", "program": "dft", "energy_above_hull_meV_per_atom": 20, "magnetic_order": "none"}, "notes_on_the_results": {"notes": ["The mean ε₁ first rises through zero at 0.74 eV, but with an ε₂ of 18 that is too damped to count as a plasmon. The lowest zero that is sharp, or has little loss, is the plasmon at 15.69 eV.", "Up to 8 eV, the mean ε₂ of the transitions between bands has local peaks of 24 at 1.1 eV and 24 at 3.6 eV. It is already over 1 at 0.3 eV, the lowest energy that is looked at, so no onset is given. A clear window, in which it stays under 1 just above the plasmon, is looked for only where the plasmon lies under 5 eV.", "Between 0.5 and 5 eV, a small sphere of it in water absorbs with its most prominent peak at 2.12 eV, where its cross-section for each volume is 15 μm² per μm³ and ε is 3.6 + 10i. By 5 eV that cross-section has risen further, to 38. The sphere's plasmon needs ε₁ near −3.5 and a small ε₂.", "The remaining notes are on the crystal's structure and ground state.", "The crystal lies 20 meV per atom above another structure of this formula, one from OQMD in space group I4/mmm."]}, "run_times": {"this_property": ["r²SCAN single point with independent-particle optics (4 atoms, 1,024 k-points, 61 bands, k·p interpolation between the k-points): 22 s on 4 vCPUs (AMD EPYC)."]}}